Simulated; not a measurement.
{"formula": "RbLiCd3O4", "space_group": "Cm", "property": "Bader charges", "method": {"name": "r²SCAN, with Bader's analysis of the density", "program": "our DFT code", "known_error": "In our tests on over 100 crystals, our DFT code's and VASP's mean charges of an element differed by 0.01 e in the median, and by about 0.3 e at most, in perchlorates, where our DFT code's match a calculation with all the electrons."}, "notes": ["Sites are numbered by element in the order of the structure's list, and are given only where an element's atoms differ by 0.05 e or more.", "A Bader charge is not an oxidation state: in a salt it's usually smaller, and in an alloy it also counts how the atoms share the space.", "Our own script averages the atoms' charges, and gives any maximum of the density on a bond between two like atoms of a non-metal or metalloid to those atoms.", "The remaining notes are on the crystal's structure and ground state.", "The gap of an oxide of Zn, Cd, In or tetravalent Sn in r²SCAN is often half the real one."], "values": {"mean_charges_e": {"Rb": 0.82, "Li": 0.89, "Cd": 1.15, "O": -1.29}, "charges_of_unlike_sites_e": {"Cd1": 1.15, "Cd2": 1.18, "Cd3": 1.12, "O1": -1.3, "O2": -1.28, "O3": -1.34, "O4": -1.24}, "mean_basin_volumes_Å3": {"Rb": 23.2, "Li": 3.1, "Cd": 17.4, "O": 15.2}}, "structure": {"cell": {"a": 11.984, "b": 3.688, "c": 8.638, "beta": 133.1}, "sites": [["Rb", "2a", 0, 0, 0], ["Li", "2a", 0.2121, 0, 0.6293], ["Cd", "2a", 0.3856, 0, 0.2429], ["Cd", "2a", 0.6383, 0, 0.8055], ["Cd", "2a", 0.7942, 0, 0.4714], ["O", "2a", 0.2726, 0, 0.9043], ["O", "2a", 0.4016, 0, 0.6608], ["O", "2a", 0.6278, 0, 0.5107], ["O", "2a", 0.7551, 0, 0.1882]], "relaxed_in": "r²SCAN", "starting_structure": "a calculated one, made by putting other elements into a structure from the Materials Project or the Crystallography Open Database and relaxing it with the learned potential PET-OMat"}, "ground_state": {"method": "r²SCAN", "program": "our DFT code", "energy_above_hull_meV_per_atom": 3, "magnetic_order": "none"}, "run_times": {"this_property": ["Our DFT code, r²SCAN single point with Bader charges (9 atoms, 300 k-points): 31 s on 4 vCPUs (Intel Xeon)."]}}